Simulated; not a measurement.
{"material": "Au(001) on Ta₂O₅(100) (B-type pentoxide structure)", "family": "metal films on oxides and halides", "design": {"metal": "Au(001)", "substrate": "Ta2O5(100)"}, "interface": "Au(001) on Ta₂O₅(100) (B-type pentoxide structure)", "metal_structure": "fcc", "model": "A clean film on a clean face, at 0 K. It is strained to a common cell with at least six of its atoms to a layer, and never to a smaller one or a multiple of that, even where the two lattices match, so it usually meets the face at many different sites. The work of adhesion is the work to part them, or twice the metal's surface energy if that is less. The contact angle follows from it by the Young–Dupré equation.", "method": "r²SCAN+rVV10 with PAW at 450 eV, in the DFT code. The learned potential PET-MAD searched for the face's reconstruction and the film's placing, and DFT relaxed the lowest that it found, with the ceramic's lower half held and the film's outer layers rigid. There is no dipole correction. Each material's crystal and surface energy, and an insulator's band edges, were calculated once beforehand, and aren't among this design's timed runs.", "check_against_measurements": {"summary": "The work of adhesion was compared with published wetting, mostly read at second hand (Harding 1970, Ogino 1973, Li 1992, Gladkikh 2015, and others). Nearly all is of liquid drops, whose works were divided by 0.78, the median ratio of the liquids' measured tensions to the calculated surface energies. On 46 pairs, changes were 0.73 J/m² off, against 0.84 for predicting none, but changes of substrate alone were no better than predicting none, and Fe, Co and Ni on silica came out about 1 J/m² too low. So the least change is supported only for a change of metal. A single contact angle, fitted to all pairs, does better, at 0.60. Pairs that reacted in the laboratory were left out, though some are allowed here, such as Ti on MgO. The angle was not scored, and the height and the barrier are unchecked. Three pairs that were found later, on Y₂O₃ and BaTiO₃, were missed by 0.4 to 0.6 J/m², and leave those figures nearly as they are. Only 16 of the listed crystals were compared, so the rest are unchecked, as are films of Sb, Bi and compounds.", "properties": {"work of adhesion": {"bar": "missed, with an error in a change of 0.73 J/m² where at most 0.45 was allowed, and 73% of signs right where 80% were needed", "least_change_taken_as_resolved": "0.8 J/m²"}}, "failed": {"a work of adhesion's change between two substrates": "an error in a change of 0.68 J/m², against a bar of 0.45 and 0.60 for predicting no change"}}, "warnings": ["A barrier below about 1 eV may be no barrier at all, since r²SCAN's Fermi level stops near its own conduction edge, which lies up to 0.8 eV below HSE06's.", "There is no Hubbard U, and no spin unless the metal is a magnet, so electrons that pass to the oxide's cations are poorly described."], "work_of_adhesion_J_per_m2": 0.65, "work_to_part_J_per_m2": 0.65, "work_to_part_before_sides_relax_J_per_m2": 0.71, "work_to_part_by_PET_MAD_J_per_m2": 0.19, "contact_angle_degrees": 122, "metal_surface_energy_J_per_m2": 1.39, "ceramic_surface_energy_mean_of_both_faces_J_per_m2": 1.26, "first_layer_above_highest_ceramic_atom_angstrom": 2.4, "first_layer_to_nearest_ceramic_atom": {"Au–O": {"least_angstrom": 2.45, "mean_angstrom": 2.78}, "Au–Ta": {"least_angstrom": 3.31, "mean_angstrom": 3.51}}, "in_the_top_angstrom_of_a_cell_of_the_bare_face": "4 O and 2 Ta", "area_angstrom2": 80.1, "film_principal_strains": [0.0028, -0.0494], "angle_as_laid_between_film_shortest_in_plane_bond_and_face_shortest_repeat_degrees": 0.0, "k_mesh": [5, 2, 1], "electron_barrier_with_HSE06_edges_eV": 0.7, "ceramic_HSE06_gap_on_its_mesh_eV": 4.79, "barrier_range_over_the_middle_atoms_eV": 0.06, "barrier_definition": "The bulk's HSE06 conduction edge, lined up on the electrostatic potential at the slab's middle atoms, less the slab's r²SCAN+rVV10 Fermi level. The range is the span of those atoms' line-ups. That span is between single sites of a thin, relaxed slab, and isn't the mean's error. In 173 test designs the innermost atoms alone moved the mean by at most about 0.25 eV.", "bulk_HSE06_and_r2SCAN_edges_seconds_on_16_CPUs": 100, "crystals": ["Ta₂O₅ is indexed in C2/c, with a = 12.782 Å, b = 4.846 Å, c = 5.512 Å, β = 104.2°, as DFT relaxed it. It started from the Crystallography Open Database's entry 1528678, of Nb2O5, which PET-MAD relaxed first."], "structure_relaxed_by_PET_MAD": {"cell_angstrom": [[0.0, 5.512, 0.0], [-14.537, 0.0, 0.0], [0.0, 0.0, 31.292]], "elements": ["O", "O", "O", "O", "O", "O", "Ta", "Ta", "Ta", "Ta", "Ta", "Ta", "O", "O", "O", "O", "O", "O", "O", "O", "O", "O", "O", "O", "O", "O", "O", "O", "O", "O", "Ta", "Ta", "Ta", "Ta", "Ta", "Ta", "O", "O", "O", "O", "O", "O", "O", "O", "O", "O", "O", "O", "Ta", "Ta", "Ta", "Ta", "Ta", "Ta", "O", "O", "O", "O", "O", "O", "O", "O", "O", "O", "O", "O", "O", "O", "O", "O", "O", "O", "Ta", "Ta", "Ta", "Ta", "Ta", "Ta", "O", "O", "O", "O", "O", "O", "Au", "Au", "Au", "Au", "Au", "Au", "Au", "Au", "Au", "Au", "Au", "Au", "Au", "Au", "Au", "Au", "Au", "Au", "Au", "Au", "Au", "Au", "Au", "Au", "Au", "Au", "Au", "Au", "Au", "Au", "Au", "Au", "Au", "Au", "Au", "Au", "Au", "Au", "Au", "Au"], "positions_angstrom": [[-9.545, 0.429, 5.5], [-4.699, 0.429, 5.5], [-14.391, 0.429, 5.5], [-4.989, 3.185, 5.5], [-0.143, 3.185, 5.5], [-9.835, 3.185, 5.5], [-8.612, 4.433, 6.303], [-3.766, 4.433, 6.303], [-13.458, 4.433, 6.303], [-5.924, 1.677, 6.302], [-1.078, 1.677, 6.302], [-10.769, 1.677, 6.302], [-7.401, 2.927, 6.341], [-2.555, 2.927, 6.341], [-12.247, 2.927, 6.341], [-7.133, 0.17, 6.339], [-2.287, 0.17, 6.339], [-11.979, 0.17, 6.339], [-9.205, 4.53, 8.094], [-4.359, 4.53, 8.094], [-14.05, 4.53, 8.094], [-5.333, 1.773, 8.094], [-0.487, 1.773, 8.094], [-10.179, 1.773, 8.094], [-6.991, 3.645, 9.439], [-2.145, 3.645, 9.439], [-11.836, 3.645, 9.439], [-7.547, 0.889, 9.439], [-2.701, 0.889, 9.439], [-12.393, 0.889, 9.439], [-6.042, 2.117, 9.828], [-1.196, 2.117, 9.828], [-10.888, 2.117, 9.828], [-8.495, 4.873, 9.827], [-3.649, 4.873, 9.827], [-13.341, 4.873, 9.827], [-5.196, 0.32, 10.637], [-0.35, 0.32, 10.637], [-10.042, 0.32, 10.637], [-9.341, 3.076, 10.637], [-4.496, 3.076, 10.637], [-14.187, 3.076, 10.637], [-6.922, 2.003, 11.77], [-2.075, 2.002, 11.767], [-11.767, 2.001, 11.768], [-7.616, 4.758, 11.769], [-2.771, 4.759, 11.766], [-12.462, 4.76, 11.769], [-6.061, 0.192, 12.541], [-1.217, 0.192, 12.544], [-10.91, 0.195, 12.548], [-8.475, 2.951, 12.547], [-3.628, 2.95, 12.544], [-13.323, 2.949, 12.54], [-5.13, 4.181, 12.962], [-0.283, 4.181, 12.964], [-9.973, 4.184, 12.963], [-9.412, 1.429, 12.962], [-4.565, 1.426, 12.963], [-14.254, 1.425, 12.961], [-7.788, 3.31, 14.322], [-2.929, 3.326, 14.304], [-12.613, 3.31, 14.303], [-6.771, 0.553, 14.304], [-1.924, 0.568, 14.3], [-11.601, 0.552, 14.32], [-9.539, 4.945, 16.085], [-4.67, 4.985, 16.076], [-14.364, 4.98, 16.02], [-5.024, 2.226, 16.024], [-0.18, 2.228, 16.067], [-9.852, 2.19, 16.083], [-8.364, 3.414, 16.1], [-3.516, 3.425, 16.08], [-13.222, 3.426, 16.068], [-6.162, 0.672, 16.07], [-1.329, 0.669, 16.074], [-11.024, 0.658, 16.099], [-7.422, 1.891, 16.931], [-2.617, 1.883, 16.883], [-12.301, 1.889, 16.908], [-7.091, 4.649, 16.91], [-2.229, 4.641, 16.887], [-11.967, 4.647, 16.928], [-12.685, 4.614, 19.438], [-9.76, 4.633, 19.43], [-6.848, 4.617, 19.42], [-3.957, 4.606, 19.442], [-15.571, 4.604, 19.421], [-12.674, 7.367, 19.419], [-9.76, 7.39, 19.433], [-6.839, 7.376, 19.43], [-3.952, 7.361, 19.424], [-15.562, 7.361, 19.444], [-14.119, 6.015, 21.558], [-11.219, 6.023, 21.574], [-8.307, 6.021, 21.564], [-5.414, 6.018, 21.561], [-2.497, 6.007, 21.573], [-14.121, 3.26, 21.56], [-11.223, 3.264, 21.568], [-8.312, 3.268, 21.573], [-5.416, 3.26, 21.557], [-2.499, 3.252, 21.575], [-12.678, 4.662, 23.742], [-9.771, 4.662, 23.742], [-6.864, 4.662, 23.742], [-3.956, 4.662, 23.742], [-15.586, 4.662, 23.742], [-12.678, 7.418, 23.742], [-9.771, 7.418, 23.742], [-6.864, 7.418, 23.742], [-3.956, 7.418, 23.742], [-15.586, 7.418, 23.742], [-14.132, 6.04, 25.792], [-11.225, 6.04, 25.792], [-8.317, 6.04, 25.792], [-5.41, 6.04, 25.792], [-2.502, 6.04, 25.792], [-14.132, 3.284, 25.792], [-11.225, 3.284, 25.792], [-8.317, 3.284, 25.792], [-5.41, 3.284, 25.792], [-2.502, 3.284, 25.792]]}, "structure_relaxed_by_DFT": {"cell_angstrom": [[0.0, 5.512, 0.0], [-14.537, 0.0, 0.0], [0.0, 0.0, 31.292]], "elements": ["O", "O", "O", "O", "O", "O", "Ta", "Ta", "Ta", "Ta", "Ta", "Ta", "O", "O", "O", "O", "O", "O", "O", "O", "O", "O", "O", "O", "O", "O", "O", "O", "O", "O", "Ta", "Ta", "Ta", "Ta", "Ta", "Ta", "O", "O", "O", "O", "O", "O", "O", "O", "O", "O", "O", "O", "Ta", "Ta", "Ta", "Ta", "Ta", "Ta", "O", "O", "O", "O", "O", "O", "O", "O", "O", "O", "O", "O", "O", "O", "O", "O", "O", "O", "Ta", "Ta", "Ta", "Ta", "Ta", "Ta", "O", "O", "O", "O", "O", "O", "Au", "Au", "Au", "Au", "Au", "Au", "Au", "Au", "Au", "Au", "Au", "Au", "Au", "Au", "Au", "Au", "Au", "Au", "Au", "Au", "Au", "Au", "Au", "Au", "Au", "Au", "Au", "Au", "Au", "Au", "Au", "Au", "Au", "Au", "Au", "Au", "Au", "Au", "Au", "Au"], "positions_angstrom": [[-9.545, 0.429, 5.5], [-4.699, 0.429, 5.5], [-14.391, 0.429, 5.5], [-4.989, 3.185, 5.5], [-0.143, 3.185, 5.5], [-9.835, 3.185, 5.5], [-8.612, 4.433, 6.303], [-3.766, 4.433, 6.303], [-13.458, 4.433, 6.303], [-5.924, 1.677, 6.302], [-1.078, 1.677, 6.302], [-10.769, 1.677, 6.302], [-7.401, 2.927, 6.341], [-2.555, 2.927, 6.341], [-12.247, 2.927, 6.341], [-7.133, 0.17, 6.339], [-2.287, 0.17, 6.339], [-11.979, 0.17, 6.339], [-9.205, 4.53, 8.094], [-4.359, 4.53, 8.094], [-14.05, 4.53, 8.094], [-5.333, 1.773, 8.094], [-0.487, 1.773, 8.094], [-10.179, 1.773, 8.094], [-6.991, 3.645, 9.439], [-2.145, 3.645, 9.439], [-11.836, 3.645, 9.439], [-7.547, 0.889, 9.439], [-2.701, 0.889, 9.439], [-12.393, 0.889, 9.439], [-6.042, 2.117, 9.828], [-1.196, 2.117, 9.828], [-10.888, 2.117, 9.828], [-8.495, 4.873, 9.827], [-3.649, 4.873, 9.827], [-13.341, 4.873, 9.827], [-5.196, 0.32, 10.637], [-0.35, 0.32, 10.637], [-10.042, 0.32, 10.637], [-9.341, 3.076, 10.637], [-4.496, 3.076, 10.637], [-14.187, 3.076, 10.637], [-6.919, 2.016, 11.748], [-2.072, 2.016, 11.752], [-11.764, 2.015, 11.749], [-7.619, 4.771, 11.748], [-2.774, 4.772, 11.752], [-12.464, 4.772, 11.749], [-6.068, 0.211, 12.547], [-1.227, 0.213, 12.56], [-10.917, 0.213, 12.556], [-8.467, 2.968, 12.553], [-3.618, 2.969, 12.562], [-13.315, 2.968, 12.549], [-5.134, 4.194, 12.944], [-0.284, 4.194, 12.948], [-9.974, 4.197, 12.946], [-9.408, 1.441, 12.946], [-4.562, 1.439, 12.948], [-14.248, 1.438, 12.945], [-7.765, 3.343, 14.289], [-2.936, 3.354, 14.296], [-12.603, 3.347, 14.28], [-6.78, 0.59, 14.279], [-1.91, 0.598, 14.293], [-11.61, 0.588, 14.294], [-9.481, 5.056, 15.946], [-4.642, 5.07, 15.98], [-14.316, 5.065, 15.959], [-5.063, 2.308, 15.954], [-0.199, 2.313, 15.983], [-9.893, 2.301, 15.951], [-8.38, 3.486, 16.066], [-3.536, 3.49, 16.089], [-13.22, 3.494, 16.053], [-6.158, 0.738, 16.049], [-1.307, 0.735, 16.084], [-10.997, 0.729, 16.074], [-7.486, 1.912, 16.833], [-2.66, 1.9, 16.81], [-12.332, 1.911, 16.826], [-7.046, 4.668, 16.827], [-2.179, 4.655, 16.81], [-11.888, 4.666, 16.831], [-12.711, 4.557, 19.254], [-9.746, 4.527, 19.211], [-6.837, 4.56, 19.263], [-3.977, 4.512, 19.207], [-15.555, 4.521, 19.221], [-12.702, 7.314, 19.256], [-9.783, 7.282, 19.208], [-6.831, 7.316, 19.261], [-3.978, 7.275, 19.218], [-15.55, 7.271, 19.214], [-14.131, 5.948, 21.359], [-11.22, 5.944, 21.34], [-8.313, 5.947, 21.348], [-5.404, 5.949, 21.353], [-2.503, 5.93, 21.331], [-14.129, 3.192, 21.354], [-11.221, 3.189, 21.345], [-8.315, 3.189, 21.343], [-5.404, 3.192, 21.358], [-2.495, 3.174, 21.331], [-12.675, 4.593, 23.482], [-9.768, 4.593, 23.482], [-6.86, 4.593, 23.482], [-3.953, 4.593, 23.482], [-15.582, 4.593, 23.482], [-12.675, 7.349, 23.482], [-9.768, 7.349, 23.482], [-6.86, 7.349, 23.482], [-3.953, 7.349, 23.482], [-15.582, 7.349, 23.482], [-14.129, 5.971, 25.533], [-11.221, 5.971, 25.533], [-8.314, 5.971, 25.533], [-5.406, 5.971, 25.533], [-2.499, 5.971, 25.533], [-14.129, 3.215, 25.533], [-11.221, 3.215, 25.533], [-8.314, 3.215, 25.533], [-5.406, 3.215, 25.533], [-2.499, 3.215, 25.533]]}, "run_times": ["search of a film's placings with PET-MAD (124 atoms): 90 s on 16 vCPUs (AMD EPYC).", "r²SCAN+rVV10 relaxation of a slab, 5 runs (40 to 124 atoms): 43 to 1,098 s each on 16 vCPUs (AMD EPYC, Intel Xeon).", "r²SCAN+rVV10 levels of a slab (124 atoms): 200 s on 16 vCPUs (Intel Xeon)."]}